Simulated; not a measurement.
{"formula": "Sr2RhCu6Zn", "space_group": "C2/m", "property": "electric field gradients and quadrupole couplings", "method": {"name": "r²SCAN", "program": "dft", "known_error": "In our tests on 74 crystals, 83 quadrupole couplings of various elements lay typically 10% from the measured ones, and within 25% four times in five, though small ones can be far off."}, "notes": ["The gradients are for atoms at rest. Vzz is the tensor's principal value of largest size. A coupling is the size of eQVzz/h, for the isotope's tabulated quadrupole moment Q (Stone, IAEA, INDC(NDS)-0833, 2021). A site's number counts its element's sites in the structure's order."], "caution": "Some of these results are doubtful; see the notes after them.", "values": {"sites": {"Sr": {"Vzz_1e21_V_per_m2": 2.74, "asymmetry": 0.08, "isotope": "87Sr", "quadrupole_coupling_size_MHz": 20.2, "highest_NQR_line_MHz": 3.37}, "Rh": {"Vzz_1e21_V_per_m2": -7.81, "asymmetry": 0.05}, "Cu1": {"Vzz_1e21_V_per_m2": -5.27, "asymmetry": 0.1, "Vzz_axis": "at 34° to its shortest bond (to Cu)", "isotope": "63Cu", "quadrupole_coupling_size_MHz": 28.0, "highest_NQR_line_MHz": 14.0}, "Cu2": {"Vzz_1e21_V_per_m2": -5.62, "asymmetry": 0.12, "Vzz_axis": "at 48° to its shortest bond (to Cu)", "isotope": "63Cu", "quadrupole_coupling_size_MHz": 29.9, "highest_NQR_line_MHz": 15.0}, "Zn": {"Vzz_1e21_V_per_m2": -9.86, "asymmetry": 0.15, "isotope": "67Zn", "quadrupole_coupling_size_MHz": 29.1, "highest_NQR_line_MHz": 8.69}}}, "structure": {"cell": {"a": 12.171, "b": 4.955, "c": 8.504, "beta": 133.69}, "sites": [["Sr", "4i", 0.2686, 0, 0.8221], ["Rh", "2a", 0, 0, 0], ["Cu", "4i", 0.2509, 0, 0.4107], ["Cu", "8j", 0.0309, 0.2477, 0.286], ["Zn", "2d", 0, 0.5, 0.5]], "relaxed_in": "r²SCAN", "starting_structure": "a calculated one from the Alexandria database"}, "ground_state": {"method": "r²SCAN", "program": "dft", "energy_above_hull_meV_per_atom": 68, "magnetic_order": "none"}, "notes_on_the_results": {"notes": ["By Löwdin's projections, Cu1's d orbitals hold 9.79 electrons, and dxy + dx²−y² − (dxz + dyz)/2 − dz² is +0.04, with z along the axis of Vzz; Cu2's d orbitals hold 9.78 electrons, and dxy + dx²−y² − (dxz + dyz)/2 − dz² is +0.04, with z along the axis of Vzz. These counts move charge from anions to cations, so they compare only between sites with like neighbours, and to about 0.03 electron. A positive imbalance makes Vzz more positive, but uneven p orbitals, which aren't counted, often outweigh it.", "At Sr, Rh and Zn, a coarser mesh of k-points may change the gradient by up to a quarter, or by 0.04 × 10²¹ V/m² where it is small."]}, "run_times": {"this_property": ["r²SCAN single point with electric field gradients, 2 runs (10 atoms): 33 s (2,400 k-points) and 35 s (1,080 k-points) on 16 vCPUs.", "r²SCAN single point (10 atoms, 500 k-points): 39 s on 16 vCPUs (Intel Xeon).", "Together these used 29 vCPU-minutes."]}}